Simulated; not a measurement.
{"material": "GaSb/Cd₀.₆₂₅Mg₀.₃₇₅Se₀.₈₁₂₅Te₀.₁₈₇₅ on GaSb(110)", "family": "junctions between semiconductors of different families", "design": {"substrate": "GaSb", "face": "110", "first": "GaSb", "second": "Cd0.625Mg0.375Se0.8125Te0.1875"}, "junction": "GaSb/Cd₀.₆₂₅Mg₀.₃₇₅Se₀.₈₁₂₅Te₀.₁₈₇₅ on GaSb(110)", "substrate": "GaSb", "face": "110", "method": "VASP. Each layer is strained to the substrate's lattice and relaxed in r²SCAN+rVV10. Its band edges are HSE06's, plus the shift that spin–orbit coupling gives the valence edge in r²SCAN. A superlattice of the two, relaxed in r²SCAN, lines them up. An alloy's conduction edge is the centre of its lowest unfolded valley. Its valence edge comes from the centre of its cell's three top levels, split again by the standard three-band formula, with its parents' calculated splitting under this strain and the cell's own strength of spin–orbit coupling.", "check_against_measurements": {"summary": "Against 14 measured junctions between families, the barrier for holes missed by 0.38 eV on average and by up to 0.75. Ten have germanium or its tin alloy as one side, six of them from one laboratory, and all ten steps came out too large in size. Only two join a III–V to a II–VI, and both came out about 0.2 eV too small. The other two, with silicon and copper chloride, came out 0.6 eV too small, and silicon-rich layers were left out of these rules after that was seen. Ten were measured on (001), where the offset depends on the interface's make-up, and all were calculated on (110). Barriers for electrons missed by 0.34 on average, their changes were no better than predicting none, and the gaps weren't scored.", "properties": {"barrier for holes": {"bar": "missed, with values 0.38 eV off on average against a bar of 0.34, though its error in a change is 0.17 where predicting no change has 0.49", "least_change_taken_as_resolved": "0.65 eV"}}, "failed": {"barrier for electrons": "an error in a change of 0.34 eV, against a bar of 0.17 and 0.33 for predicting no change"}}, "limits": "The atoms are at rest and the interfaces abrupt. Each layer is taken as coherent and uniform, whether or not it could be grown so. This method's gaps are mostly too small, by up to about 0.3 eV in cubic III–V compounds, 0.5 in cubic II–VI ones and 0.9 in ZnO, so it can close a narrow gap that is really open. Real interfaces between families mix and dope each other, which is left out. Against the centre of the top levels in cells of 256 atoms, in r²SCAN without spin–orbit coupling, an alloy's valence edge was mostly within 0.04 eV, but up to 0.12 too low in alloys of very unlike anions, whose highest, partly localised level lay up to 0.18 above it. The small cell also mixes the valleys, so the conduction edge can lie 0.3 eV above the cell's lowest level, and is then uncertain by about 0.1.", "definition": "A barrier is the step in energy that a carrier meets in passing from the first layer into the second, as the mean of the superlattice's two interfaces. For electrons it is the second layer's conduction edge less the first's, and for holes the first layer's valence edge less the second's.", "barriers_eV": {"HSE06": {"electrons": -0.278, "holes": 1.476}, "HSE06 with spin–orbit coupling": {"electrons": -0.278, "holes": 1.545}}, "alignment_as_calculated": "of type II, with electrons in the second layer and holes in the first, whose edges lie 0.32 eV apart (within the method's error of touching), though its smaller barrier is near enough to zero for the method's error to change the type", "first_layer": {"material": "GaSb", "cell": "four atoms", "unstrained_a_by_Vegards_law_A": 6.109, "mean_strain_in_plane_percent": 0.0, "strain_along_growth_axis_percent": 0.0, "mean_tensile_stress_in_plane_GPa": -0.1, "mean_bond_lengths_A": {"Ga–Sb": 2.645}, "band_gap_eV": {"HSE06": 0.815, "HSE06 with spin–orbit coupling": 0.593}, "HSE06_valleys_above_conduction_edge_eV": {"Γ": [-0.0], "L": [0.19, 0.19, 0.19, 0.19], "Δ": [0.55, 0.55, 0.55], "X": [0.6, 0.6, 0.6]}, "r2SCAN_splitting_of_top_two_valence_bands_eV": 0.0, "structure_before_relaxing": {"cell_A": [[4.32, 0.0, 0.0], [0.0, 6.109, 0.0], [0.0, 0.0, 4.32]], "symbols": ["Ga", "Sb", "Ga", "Sb"], "positions_A": [[0.0, 0.0, 1.08], [0.0, 1.527, 3.24], [2.16, 3.054, 3.24], [2.16, 4.582, 1.08]]}, "structure_after_relaxing": {"cell_A": [[4.32, 0.0, 0.0], [0.0, 6.109, 0.0], [0.0, 0.0, 4.32]], "symbols": ["Ga", "Sb", "Ga", "Sb"], "positions_A": [[0.0, 0.0, 1.08], [0.0, 1.527, 3.24], [2.16, 3.054, 3.24], [2.16, 4.582, 1.08]]}}, "second_layer": {"material": "Cd0.625Mg0.375Se0.8125Te0.1875", "cell": "one special quasirandom structure of 32 atoms", "unstrained_a_by_Vegards_law_A": 6.132, "mean_strain_in_plane_percent": -0.38, "strain_along_growth_axis_percent": 0.3, "mean_tensile_stress_in_plane_GPa": -0.2, "mean_bond_lengths_A": {"Cd–Se": 2.656, "Cd–Te": 2.787, "Mg–Se": 2.577, "Mg–Te": 2.758}, "band_gap_eV": {"HSE06": 2.013, "HSE06 with spin–orbit coupling": 1.86}, "HSE06_valleys_above_conduction_edge_eV": {"Γ": [0.0], "L": [1.57, 1.58, 1.54, 1.51], "X": [1.76, 1.76, 1.73], "Δ": [1.89, 1.89, 1.85]}, "splitting_of_top_two_valence_bands_from_its_parents_under_this_strain_eV": 0.023, "small_cells_own_highest_level_above_the_valence_edge_eV": 0.039, "structure_before_relaxing": {"cell_A": [[8.639, 0.0, 0.0], [0.0, 12.218, 0.0], [0.0, 0.0, 8.692]], "symbols": ["Cd", "Se", "Cd", "Se", "Cd", "Te", "Cd", "Se", "Cd", "Se", "Cd", "Se", "Mg", "Se", "Cd", "Se", "Cd", "Se", "Mg", "Te", "Mg", "Se", "Mg", "Se", "Mg", "Se", "Cd", "Te", "Mg", "Se", "Cd", "Se"], "positions_A": [[0.0, 0.0, 1.086], [0.0, 1.527, 3.259], [2.16, 3.054, 3.259], [2.16, 4.582, 1.086], [0.0, 0.0, 5.432], [0.0, 1.527, 7.605], [2.16, 3.054, 7.605], [2.16, 4.582, 5.432], [0.0, 6.109, 1.086], [0.0, 7.636, 3.259], [2.16, 9.164, 3.259], [2.16, 10.691, 1.086], [0.0, 6.109, 5.432], [0.0, 7.636, 7.605], [2.16, 9.164, 7.605], [2.16, 10.691, 5.432], [4.32, 0.0, 1.086], [4.32, 1.527, 3.259], [6.48, 3.054, 3.259], [6.48, 4.582, 1.086], [4.32, 0.0, 5.432], [4.32, 1.527, 7.605], [6.48, 3.054, 7.605], [6.48, 4.582, 5.432], [4.32, 6.109, 1.086], [4.32, 7.636, 3.259], [6.48, 9.164, 3.259], [6.48, 10.691, 1.086], [4.32, 6.109, 5.432], [4.32, 7.636, 7.605], [6.48, 9.164, 7.605], [6.48, 10.691, 5.432]]}, "structure_after_relaxing": {"cell_A": [[8.639, 0.0, 0.0], [0.0, 12.218, 0.0], [0.0, 0.0, 8.698]], "symbols": ["Cd", "Se", "Cd", "Se", "Cd", "Te", "Cd", "Se", "Cd", "Se", "Cd", "Se", "Mg", "Se", "Cd", "Se", "Cd", "Se", "Mg", "Te", "Mg", "Se", "Mg", "Se", "Mg", "Se", "Cd", "Te", "Mg", "Se", "Cd", "Se"], "positions_A": [[0.096, 0.031, 1.185], [-0.012, 1.599, 3.309], [2.184, 3.103, 3.289], [2.227, 4.638, 1.107], [0.008, -0.098, 5.352], [-0.01, 1.585, 7.577], [2.264, 3.189, 7.581], [2.173, 4.698, 5.41], [0.046, 6.154, 1.079], [0.04, 7.574, 3.339], [2.184, 9.144, 3.28], [2.204, 10.66, 1.098], [0.001, 6.074, 5.435], [0.04, 7.582, 7.525], [2.172, 9.173, 7.582], [2.233, 10.7, 5.417], [4.264, 0.132, 1.093], [4.334, 1.529, 3.362], [6.457, 3.0, 3.412], [6.399, 4.557, 1.121], [4.316, -0.02, 5.436], [4.332, 1.522, 7.516], [6.338, 3.109, 7.481], [6.466, 4.633, 5.417], [4.219, 6.241, 1.095], [4.282, 7.528, 3.308], [6.462, 9.018, 3.358], [6.47, 10.633, 1.094], [4.319, 6.086, 5.434], [4.282, 7.541, 7.569], [6.472, 9.049, 7.498], [6.412, 10.685, 5.414]]}}, "superlattice_before_relaxing": {"cell_A": [[8.639, 0.0, 0.0], [0.0, 12.218, 0.0], [0.0, 0.0, 34.675]], "symbols": ["Ga", "Sb", "Ga", "Sb", "Ga", "Sb", "Ga", "Sb", "Ga", "Sb", "Ga", "Sb", "Ga", "Sb", "Ga", "Sb", "Ga", "Sb", "Ga", "Sb", "Ga", "Sb", "Ga", "Sb", "Ga", "Sb", "Ga", "Sb", "Ga", "Sb", "Ga", "Sb", "Ga", "Sb", "Ga", "Sb", "Ga", "Sb", "Ga", "Sb", "Ga", "Sb", "Ga", "Sb", "Ga", "Sb", "Ga", "Sb", "Ga", "Sb", "Ga", "Sb", "Ga", "Sb", "Ga", "Sb", "Ga", "Sb", "Ga", "Sb", "Ga", "Sb", "Ga", "Sb", "Cd", "Se", "Cd", "Se", "Cd", "Te", "Cd", "Se", "Cd", "Se", "Cd", "Se", "Mg", "Se", "Cd", "Se", "Cd", "Se", "Mg", "Te", "Mg", "Se", "Mg", "Se", "Mg", "Se", "Cd", "Te", "Mg", "Se", "Cd", "Se", "Cd", "Se", "Cd", "Se", "Cd", "Te", "Cd", "Se", "Cd", "Se", "Cd", "Se", "Mg", "Se", "Cd", "Se", "Cd", "Se", "Mg", "Te", "Mg", "Se", "Mg", "Se", "Mg", "Se", "Cd", "Te", "Mg", "Se", "Cd", "Se"], "positions_A": [[0.0, -0.0, 1.08], [0.0, 1.527, 3.24], [2.16, 3.054, 3.24], [2.16, 4.582, 1.08], [0.0, -0.0, 5.4], [0.0, 1.527, 7.56], [2.16, 3.054, 7.56], [2.16, 4.582, 5.4], [0.0, -0.0, 9.719], [0.0, 1.527, 11.879], [2.16, 3.054, 11.879], [2.16, 4.582, 9.719], [0.0, -0.0, 14.039], [0.0, 1.527, 16.199], [2.16, 3.054, 16.199], [2.16, 4.582, 14.039], [0.0, 6.109, 1.08], [0.0, 7.636, 3.24], [2.16, 9.164, 3.24], [2.16, 10.691, 1.08], [0.0, 6.109, 5.4], [0.0, 7.636, 7.56], [2.16, 9.164, 7.56], [2.16, 10.691, 5.4], [0.0, 6.109, 9.719], [0.0, 7.636, 11.879], [2.16, 9.164, 11.879], [2.16, 10.691, 9.719], [0.0, 6.109, 14.039], [0.0, 7.636, 16.199], [2.16, 9.164, 16.199], [2.16, 10.691, 14.039], [4.32, -0.0, 1.08], [4.32, 1.527, 3.24], [6.48, 3.054, 3.24], [6.48, 4.582, 1.08], [4.32, -0.0, 5.4], [4.32, 1.527, 7.56], [6.48, 3.054, 7.56], [6.48, 4.582, 5.4], [4.32, -0.0, 9.719], [4.32, 1.527, 11.879], [6.48, 3.054, 11.879], [6.48, 4.582, 9.719], [4.32, -0.0, 14.039], [4.32, 1.527, 16.199], [6.48, 3.054, 16.199], [6.48, 4.582, 14.039], [4.32, 6.109, 1.08], [4.32, 7.636, 3.24], [6.48, 9.164, 3.24], [6.48, 10.691, 1.08], [4.32, 6.109, 5.4], [4.32, 7.636, 7.56], [6.48, 9.164, 7.56], [6.48, 10.691, 5.4], [4.32, 6.109, 9.719], [4.32, 7.636, 11.879], [6.48, 9.164, 11.879], [6.48, 10.691, 9.719], [4.32, 6.109, 14.039], [4.32, 7.636, 16.199], [6.48, 9.164, 16.199], [6.48, 10.691, 14.039], [0.096, 0.031, 18.464], [8.627, 1.599, 20.588], [2.184, 3.103, 20.568], [2.227, 4.638, 18.386], [0.008, 12.12, 22.631], [8.63, 1.585, 24.856], [2.264, 3.189, 24.86], [2.173, 4.698, 22.689], [0.046, 6.154, 18.358], [0.04, 7.574, 20.618], [2.184, 9.144, 20.559], [2.204, 10.66, 18.377], [0.001, 6.074, 22.714], [0.04, 7.582, 24.804], [2.172, 9.173, 24.861], [2.233, 10.7, 22.696], [4.264, 0.132, 18.371], [4.334, 1.529, 20.641], [6.457, 3.0, 20.691], [6.399, 4.557, 18.4], [4.316, 12.198, 22.715], [4.332, 1.522, 24.795], [6.338, 3.109, 24.76], [6.466, 4.633, 22.696], [4.219, 6.241, 18.374], [4.282, 7.528, 20.587], [6.462, 9.018, 20.637], [6.47, 10.633, 18.373], [4.319, 6.086, 22.712], [4.282, 7.541, 24.848], [6.472, 9.049, 24.777], [6.412, 10.685, 22.693], [0.096, 0.031, 27.162], [8.627, 1.599, 29.286], [2.184, 3.103, 29.266], [2.227, 4.638, 27.084], [0.008, 12.12, 31.33], [8.63, 1.585, 33.554], [2.264, 3.189, 33.558], [2.173, 4.698, 31.387], [0.046, 6.154, 27.056], [0.04, 7.574, 29.316], [2.184, 9.144, 29.257], [2.204, 10.66, 27.075], [0.001, 6.074, 31.412], [0.04, 7.582, 33.503], [2.172, 9.173, 33.559], [2.233, 10.7, 31.394], [4.264, 0.132, 27.07], [4.334, 1.529, 29.339], [6.457, 3.0, 29.389], [6.399, 4.557, 27.098], [4.316, 12.198, 31.413], [4.332, 1.522, 33.493], [6.338, 3.109, 33.458], [6.466, 4.633, 31.394], [4.219, 6.241, 27.072], [4.282, 7.528, 29.285], [6.462, 9.018, 29.335], [6.47, 10.633, 27.071], [4.319, 6.086, 31.411], [4.282, 7.541, 33.546], [6.472, 9.049, 33.475], [6.412, 10.685, 31.391]]}, "superlattice_after_relaxing": {"cell_A": [[8.639, 0.0, 0.0], [0.0, 12.218, 0.0], [0.0, 0.0, 34.675]], "symbols": ["Ga", "Sb", "Ga", "Sb", "Ga", "Sb", "Ga", "Sb", "Ga", "Sb", "Ga", "Sb", "Ga", "Sb", "Ga", "Sb", "Ga", "Sb", "Ga", "Sb", "Ga", "Sb", "Ga", "Sb", "Ga", "Sb", "Ga", "Sb", "Ga", "Sb", "Ga", "Sb", "Ga", "Sb", "Ga", "Sb", "Ga", "Sb", "Ga", "Sb", "Ga", "Sb", "Ga", "Sb", "Ga", "Sb", "Ga", "Sb", "Ga", "Sb", "Ga", "Sb", "Ga", "Sb", "Ga", "Sb", "Ga", "Sb", "Ga", "Sb", "Ga", "Sb", "Ga", "Sb", "Cd", "Se", "Cd", "Se", "Cd", "Te", "Cd", "Se", "Cd", "Se", "Cd", "Se", "Mg", "Se", "Cd", "Se", "Cd", "Se", "Mg", "Te", "Mg", "Se", "Mg", "Se", "Mg", "Se", "Cd", "Te", "Mg", "Se", "Cd", "Se", "Cd", "Se", "Cd", "Se", "Cd", "Te", "Cd", "Se", "Cd", "Se", "Cd", "Se", "Mg", "Se", "Cd", "Se", "Cd", "Se", "Mg", "Te", "Mg", "Se", "Mg", "Se", "Mg", "Se", "Cd", "Te", "Mg", "Se", "Cd", "Se"], "positions_A": [[0.001, 0.058, 1.183], [0.001, 1.725, 3.227], [2.167, 3.249, 3.238], [2.184, 4.751, 1.083], [0.005, 0.191, 5.382], [0.006, 1.715, 7.542], [2.164, 3.243, 7.566], [2.16, 4.76, 5.402], [0.002, 0.181, 9.693], [-0.003, 1.712, 11.844], [2.163, 3.23, 11.886], [2.163, 4.768, 9.726], [0.009, 0.193, 13.999], [0.032, 1.689, 16.155], [2.172, 3.214, 16.14], [2.167, 4.793, 14.026], [-0.016, 6.206, 1.052], [0.002, 7.825, 3.165], [2.17, 9.35, 3.247], [2.172, 10.804, 1.061], [0.004, 6.292, 5.334], [0.006, 7.816, 7.51], [2.164, 9.347, 7.562], [2.16, 10.874, 5.402], [0.002, 6.294, 9.678], [-0.003, 7.823, 11.839], [2.163, 9.34, 11.89], [2.163, 10.873, 9.725], [0.008, 6.311, 14.005], [0.028, 7.788, 16.18], [2.189, 9.297, 16.166], [2.163, 10.882, 14.047], [4.326, 0.111, 1.068], [4.327, 1.722, 3.176], [6.482, 3.267, 3.211], [6.468, 4.693, 1.003], [4.321, 0.183, 5.343], [4.321, 1.711, 7.513], [6.483, 3.237, 7.551], [6.485, 4.761, 5.389], [4.322, 0.186, 9.678], [4.328, 1.713, 11.839], [6.482, 3.25, 11.88], [6.481, 4.768, 9.709], [4.314, 0.191, 13.997], [4.295, 1.666, 16.174], [6.475, 3.126, 16.097], [6.477, 4.788, 14.04], [4.35, 6.239, 1.098], [4.328, 7.829, 3.211], [6.48, 9.353, 3.274], [6.473, 10.801, 1.091], [4.321, 6.281, 5.363], [4.321, 7.815, 7.528], [6.483, 9.34, 7.561], [6.486, 10.881, 5.416], [4.322, 6.296, 9.697], [4.329, 7.825, 11.855], [6.482, 9.359, 11.875], [6.481, 10.876, 9.711], [4.316, 6.326, 14.028], [4.297, 7.727, 16.25], [6.457, 9.207, 16.083], [6.48, 10.884, 14.039], [0.1, 0.008, 18.336], [8.629, 1.399, 20.607], [2.176, 2.902, 20.569], [2.177, 4.424, 18.335], [0.001, 11.928, 22.655], [8.622, 1.402, 24.874], [2.259, 3.007, 24.855], [2.177, 4.52, 22.681], [0.067, 6.098, 18.371], [0.037, 7.39, 20.708], [2.168, 8.962, 20.536], [2.17, 10.526, 18.355], [-0.005, 5.87, 22.775], [0.033, 7.395, 24.844], [2.167, 8.989, 24.855], [2.236, 10.515, 22.684], [4.237, 0.027, 18.405], [4.341, 1.362, 20.722], [6.477, 2.789, 20.711], [6.451, 4.409, 18.435], [4.308, 12.023, 22.763], [4.331, 1.34, 24.837], [6.334, 2.925, 24.762], [6.458, 4.446, 22.698], [4.197, 6.01, 18.469], [4.278, 7.349, 20.636], [6.468, 8.838, 20.609], [6.484, 10.545, 18.384], [4.32, 5.914, 22.755], [4.283, 7.358, 24.883], [6.47, 8.876, 24.779], [6.397, 10.5, 22.682], [0.088, -0.143, 27.192], [8.633, 1.422, 29.324], [2.187, 2.938, 29.255], [2.228, 4.464, 27.077], [-0.006, 11.922, 31.356], [8.608, 1.428, 33.583], [2.276, 3.04, 33.595], [2.174, 4.517, 31.384], [0.043, 5.977, 27.103], [0.034, 7.382, 29.373], [2.175, 8.96, 29.244], [2.196, 10.481, 27.069], [-0.011, 5.868, 31.456], [-0.006, 7.426, 33.547], [2.159, 9.03, 33.601], [2.226, 10.515, 31.374], [4.265, -0.055, 27.11], [4.335, 1.358, 29.373], [6.464, 2.809, 29.371], [6.4, 4.37, 27.097], [4.306, 12.011, 31.425], [4.35, 1.33, 33.543], [6.322, 2.989, 33.473], [6.455, 4.441, 31.371], [4.226, 6.053, 27.099], [4.274, 7.339, 29.311], [6.456, 8.829, 29.356], [6.47, 10.445, 27.089], [4.322, 5.908, 31.437], [4.325, 7.423, 33.567], [6.479, 9.043, 33.634], [6.396, 10.506, 31.398]]}, "run_times": ["r²SCAN+rVV10 relaxation of a strained layer in VASP, 2 runs (4 to 32 atoms): 118 to 3,607 s each on 16 vCPUs (AMD EPYC).", "r²SCAN and HSE06 levels of a strained layer in VASP, 2 runs (4 to 32 atoms): 167 to 2,309 s each on 16 vCPUs (AMD EPYC, Intel Xeon).", "r²SCAN levels of a strained layer, without and with spin–orbit coupling, in VASP, 2 runs (4 to 32 atoms): 142 to 931 s each on 16 vCPUs (AMD EPYC, Intel Xeon).", "r²SCAN relaxation of the superlattice in VASP (128 atoms): 3,767 s on 60 vCPUs (AMD EPYC)."]}